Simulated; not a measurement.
{"series": "Knocking atoms off bare Al(111), then modified (added Cl: 3 in the cell, or 3.6 per nm²), along the normal", "what_changes": "the kicked atoms", "about": "These values are gathered from the members' own records, and the series may have further members that aren't given here. A pair of members is compared in the methods that have both. The methods disagree on it if two put it in opposite orders, each by more than any stated margin, and it's otherwise too close to tell if one is within that margin. Signs are counted likewise. A percentage is null where the mean size is within the margin. Agreement between methods doesn't show that they're right.", "quantities": [{"quantity": "the least kick that takes it off, in eV", "methods_and_checks": ["Molecular dynamics in r²SCAN in VASP, on few k-points, with each threshold found to within 3%. Where surfaces are compared, each has one site, chosen for its few bonds to the host, and beside a foreign atom if any is. It needn't be the easiest site. A group's atoms all get the same velocity, and the threshold for a recoil of just one of them could be quite different. A sample was searched again in other functionals. Three thresholds in r²SCAN were checked against electron-beam damage. A threshold's largest part is the energy to free an atom, which was checked by 24 elements' cohesive energies, without zero-point or spin–orbit terms. In r²SCAN those are a mean of 0.36 eV (6%) off, and the differences between elements 0.51 eV (25%), of which 94% have the right sign. The three thresholds meet the marks that were set beforehand, but those differences miss theirs, of 20%, so a comparison between elemental solids is rough."], "members": [{"member": "AlCl from atom 51, with 9 bonds to Al", "r²SCAN": 3.8}, {"member": "AlCl from atom 59, with 4 bonds to Al and Cl", "note": "AlCl₃ leaves.", "r²SCAN": 2.23}, {"member": "Cl from atom 60, with 1 bond to Al", "note": "ClAl leaves.", "r²SCAN": 4.03}]}, {"quantity": "the frozen removal energy, in eV", "methods_and_checks": ["In VASP, on few k-points. The energy to take the kicked atoms far away with every atom frozen, theirs and the slab's, as single points on the r²SCAN structure. The slab and the free atoms are each neutral, and each the lowest that a few starting spins led to. The other methods start from r²SCAN's electronic states, and only rVV10 has long-range dispersion. Nothing relaxes, so it's more than a desorption energy. It can't be measured."], "members": [{"member": "AlCl from atom 51, with 9 bonds to Al", "r²SCAN": 3.6, "r²SCAN+rVV10": 3.87, "PBEsol": 3.7, "RPBE": 2.72}, {"member": "AlCl from atom 59, with 4 bonds to Al and Cl", "r²SCAN": 2.96, "r²SCAN+rVV10": 3.18, "PBEsol": 2.99, "RPBE": 2.18}, {"member": "Cl from atom 60, with 1 bond to Al", "r²SCAN": 4.58, "r²SCAN+rVV10": 4.65, "PBEsol": 4.59, "RPBE": 4.19}], "agreement": {"margin": 0.1, "all methods": {"on_each_member's_sign": {"agree": 3, "disagree": 0}, "on_each_pair's_order": {"agree": 3, "disagree": 0}}, "r²SCAN+rVV10 against r²SCAN": {"on_each_member's_sign": {"agree": 3, "disagree": 0}, "on_each_pair's_order": {"agree": 3, "disagree": 0}, "mean_difference": 0.187, "mean_absolute_difference_as_percent_of_the_mean_size": 5.0, "mean_absolute_difference_in_changes_between_members_as_percent_of_their_mean_size": 12.3}, "PBEsol against r²SCAN": {"on_each_member's_sign": {"agree": 3, "disagree": 0}, "on_each_pair's_order": {"agree": 3, "disagree": 0}, "mean_difference": 0.0467, "mean_absolute_difference_as_percent_of_the_mean_size": 1.3, "mean_absolute_difference_in_changes_between_members_as_percent_of_their_mean_size": 5.6}, "RPBE against r²SCAN": {"on_each_member's_sign": {"agree": 3, "disagree": 0}, "on_each_pair's_order": {"agree": 3, "disagree": 0}, "mean_difference": -0.683, "mean_absolute_difference_as_percent_of_the_mean_size": 18.4, "mean_absolute_difference_in_changes_between_members_as_percent_of_their_mean_size": 30.2}}}]}